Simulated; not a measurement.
{"formula": "V2Pt9Ga", "space_group": "P4/mmm", "property": "orbital make-up of the electronic states", "method": {"name": "r²SCAN, with Löwdin's projections of the states", "program": "our DFT code", "known_error": "In our tests on 61 crystals, our DFT code and VASP agreed within 0.05 eV on a centre and 1 point on a share nine times in ten, but another choice of orbitals often changes a share by 10 to 60% of itself, and typically moves a centre by 0.1 eV, or by 0.3 for an early metal's d and 0.7 for a metal's p."}, "notes": ["Our DFT code projects the states on free atoms' orbitals, made orthogonal by Löwdin's method, and our own script averages over energy, so counts and shares are approximate.", "A shell's centre is the mean energy of the middle 80% of its filled states, over all its element's atoms, and its marks are the means around their 10% and 90% points. Its count includes its share of the bonds, so a formally empty shell has one too.", "Energies are from the Fermi level, and states are counted down to −12 eV, or −17 for V 3d, Ga 4s and Ga 4p. A shell may have gaps between its marks, so its centre is a mean and needn't be a level. Weight in a distant band can pull a mark far out, and the centre too.", "Densities of states are of both spins, and are converged to about 5%, except beside narrow peaks and in dips. Those at the Fermi level are averaged over about 0.1 eV, so beside a steep edge they take in its tail.", "The rest of the states lies in shells that aren't named, such as most elements' outer s, or in no orbital, as between the atoms. Most metals' empty p shells aren't projected on, so their neighbours' counts and shares take in part of that weight.", "These states are calculated without spin–orbit coupling, which would split Pt 5d.", "The remaining notes are on the crystal's structure and ground state.", "r²SCAN can give a metal moments that are too large, or that the real one lacks, and can choose the wrong order."], "structure": {"cell": {"a": 3.891, "c": 11.765}, "sites": [["V", "2g", 0, 0, 0.3301], ["Pt", "1c", 0.5, 0.5, 0], ["Pt", "2e", 0, 0.5, 0.5], ["Pt", "2h", 0.5, 0.5, 0.3347], ["Pt", "4i", 0, 0.5, 0.1706], ["Ga", "1a", 0, 0, 0]], "relaxed_in": "r²SCAN", "starting_structure": "a calculated one from the Alexandria database"}, "values": {"filled_shells": {"V 3d": {"electrons_per_atom": 3.7, "centre_eV": -2.46, "lower_mark_eV": -5.8, "upper_mark_eV": -0.4}, "Pt 5d": {"electrons_per_atom": 8.9, "centre_eV": -3.83, "lower_mark_eV": -6.3, "upper_mark_eV": -1.3}, "Ga 4s": {"electrons_per_atom": 1.3, "centre_eV": -7.12, "lower_mark_eV": -10.0, "upper_mark_eV": -1.4}, "Ga 4p": {"electrons_per_atom": 2.2, "centre_eV": -5.07, "lower_mark_eV": -8.1, "upper_mark_eV": -1.6}}, "states_at_the_fermi_level_per_eV_per_atom": 0.6, "mean_states_per_eV_per_atom_in_ranges_from_the_fermi_level": {"−1.5 to 0 eV": 0.76, "−0.3 to 0 eV": 0.72, "0 to 0.3 eV": 0.66, "0 to 1.5 eV": 0.76}, "shares_at_the_fermi_level_percent": {"Pt 5d": 76, "V 3d": 19, "Ga 4p": 1, "the rest": 3}, "states_at_the_fermi_level_per_eV_per_atom_of_its_element": {"V 3d": 0.7, "Pt 5d": 0.6, "Ga 4s": 0.013, "Ga 4p": 0.079}}, "ground_state": {"method": "r²SCAN", "program": "our DFT code", "energy_above_hull_meV_per_atom": 2, "magnetic_order": "antiferromagnetic"}, "notes_on_the_results": {"notes": ["Within 1.5 eV of the Fermi level the density of states, per eV and atom and averaged over about 0.1 eV, is highest (1.15) at +0.70 eV. It stays above half of that from −0.83 to +0.88 eV. Within 1.5 eV of the Fermi level it is lowest (0.47) at +0.95 eV."]}, "run_times": {"this_property": ["Our DFT code, r²SCAN single point with density of states (24 atoms, 243 k-points, 867-point k-mesh for the density of states, spin-polarised): 53 s on 16 vCPUs (AMD EPYC)."]}}